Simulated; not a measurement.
{"formula": "Y5AlTe4", "space_group": "I4/m", "property": "electric field gradients and quadrupole couplings", "method": {"name": "r²SCAN+rVV10", "program": "dft", "known_error": "In our tests on 74 crystals, 83 quadrupole couplings of various elements lay typically 10% from the measured ones, and within 25% four times in five, though small ones can be far off."}, "notes": ["The gradients are for atoms at rest. Vzz is the tensor's principal value of largest size. A coupling is the size of eQVzz/h, for the isotope's tabulated quadrupole moment Q (Stone, IAEA, INDC(NDS)-0833, 2021). A site's number counts its element's sites in the structure's order.", "Spin–orbit coupling is left out, which can move the gradients at and beside Te. In our tests it moved some heavy elements' by next to nothing, and Bi's in Bi₂Se₃ by over half."], "caution": "Some of these results are doubtful; see the notes after them.", "values": {"sites": {"Y1": {"Vzz_1e21_V_per_m2": -6.8, "asymmetry": 0.0}, "Y2": {"Vzz_1e21_V_per_m2": -3.61, "asymmetry": 0.31}, "Al": {"Vzz_1e21_V_per_m2": 0.94, "asymmetry": 0.0, "Vzz_axis": "along c (towards a neighbouring Y)", "isotope": "27Al", "quadrupole_coupling_size_MHz": 3.33, "highest_NQR_line_MHz": 0.999}, "Te": {"Vzz_1e21_V_per_m2": 4.05, "asymmetry": 0.24}}}, "structure": {"cell": {"a": 9.716, "c": 6.112}, "sites": [["Y", "2a", 0, 0, 0], ["Y", "8h", 0.2172, 0.4039, 0], ["Al", "2b", 0, 0, 0.5], ["Te", "8h", 0.0941, 0.696, 0]], "relaxed_in": "r²SCAN+rVV10", "starting_structure": "a calculated one from the Alexandria database"}, "ground_state": {"method": "r²SCAN+rVV10", "program": "dft", "energy_above_hull_meV_per_atom": 13, "magnetic_order": "none"}, "notes_on_the_results": {"notes": ["By Löwdin's projections, Al's p orbital along the axis of Vzz holds 0.90 electrons, and the two across it 0.95 each on average. These counts move charge from anions to cations, so they compare only between sites with like neighbours, and to about 0.03 electron. In our tests an imbalance of under 0.2 electron followed the gradient poorly.", "At Y1, Y2 and Te, a coarser mesh of k-points may change the gradient by up to a quarter, or by 0.04 × 10²¹ V/m² where it is small."]}, "run_times": {"this_property": ["r²SCAN+rVV10 single point with electric field gradients, 2 runs (10 atoms): 14 s (768 k-points) and 21 s (1,296 k-points) on 16 vCPUs (AMD EPYC).", "r²SCAN+rVV10 single point (10 atoms, 320 k-points): 14 s on 16 vCPUs (AMD EPYC).", "Together these used 13 vCPU-minutes."]}}